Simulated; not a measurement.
{"material": "amorphous SiO₂/largely crystalline HfO₂ with an oxide layer of 50% Ac and 50% Zr", "family": "dipole layers between amorphous silica and largely crystalline hafnia", "design": {"dopant": "Zr", "codopant": "Ac", "share": 50}, "added_cations_1e14_per_cm2": {"Ac": 3.63, "Zr": 3.63}, "method": "Learned potentials made this structure. NEP89 quenched the two films, and PET-MAD relaxed them, and then, with every mass set to 25 u, melted the middle of the stack at 5000 K, held it at 3200 K for 4.5 ps, cooled it to 1400 K in 9 ps and then to 100 K, and relaxed it. r²SCAN at 500 eV (PAW, Γ point, dipole correction) then relaxed it for up to 12 steps, towards 0.12 eV/Å. Atoms tagged 0 stayed where the potentials put them, and those tagged 2 moved as one body. The undoped stacks' and crystalline oxides' values were calculated beforehand in the DFT code, with the same PAW files. A threshold shift is the vacuum step of a blank, which is the same stack with a layer of HfO₂, less this stack's.", "check_against_measurements": "This method missed its check: for six elements, differences between mean shifts were 0.32 V off, where 0.25 was allowed and predicting no change gives 0.44. That supports a large change's direction, and not its size. The other quantities are unchecked. No measured shift was compared for Ac. No measured shift was compared for Zr.", "limits": "There is no silicon channel, gate metal or fixed charge, and the layer was put at the interface by hand. The potentials have no explicit long-range electrostatics. PET-MAD's energies favour large dipoles more than r²SCAN's do, so it probably exaggerates differences between layers. The slab's free faces can set its gap. The melt's height is fixed by an assumed volume for each oxide, which the added thickness mostly repeats.", "note": "This is one small glass. Its step scatters from glass to glass by 0.6 to 1.2 V, depending on the layer, so only the mean of many is a prediction. A state's shares are as the DFT code divides it among the atoms, and another division would give other shares.", "zero_of_the_shifts": "The blank only adds HfO₂ to HfO₂, which should shift nothing, yet its vacuum step lies 0.26 ± 0.05 V from that of the stack with no layer, for an unknown cause. So the zero of these shifts is unsure by about that much, and those from the blank were mostly more negative than the measured ones.", "threshold_shift_of_all_cells_V": {"mean": -0.488, "standard_error": 0.071, "cells": 126, "mean_from_the_stack_with_no_layer": -0.225}, "r2SCAN": {"vacuum_step_hafnia_less_silica_eV": -0.735, "slab_gap_eV": 3.811, "highest_filled_state_shares": {"O": 0.95, "Si": 0.0, "Hf": 0.04, "Ac": 0.0, "Zr": 0.0}, "lowest_empty_state_shares": {"O": 0.53, "Si": 0.01, "Hf": 0.05, "Ac": 0.19, "Zr": 0.23}, "threshold_shift_V": 0.001, "largest_force_left_eV_per_angstrom": 0.077, "dopants": {"Ac": {"effective_coordination_number": 4.91, "oxygen_bond_angstrom": 2.482, "share_of_its_oxygens_on_Si": 0.25, "share_of_its_oxygens_on_Hf": 0.56}, "Zr": {"effective_coordination_number": 5.74, "oxygen_bond_angstrom": 2.096, "share_of_its_oxygens_on_Si": 0.15, "share_of_its_oxygens_on_Hf": 0.65}}, "Si_O_Si_bridges": 45, "oxygens_on_one_Si": 6, "O_O_bonds": 0}, "structure_from_the_learned_potentials": {"cell_angstrom": [10.5, 10.5, 30.0], "elements": "O O Si O O O O O O O Si O O O Si Si O O Si Si O O Si Si O O Si O Si Si O Si Si Si Si Si O Si Si O Si O Si O O O O O Si O O O O O O Si O O O O O O O Si O O Si O O O O O O Hf Hf Hf O O O Hf O O O O O Hf O O O Hf Hf Hf O O O Hf O O O O O Hf O O O O O O O Hf O O O O Hf O Hf O O Hf Hf O O O Hf O O O O O Hf O Hf Hf Hf Hf O Hf O O O Hf O Hf O Ac Ac Zr O O Ac O O Zr O Ac O O Zr O Zr O O O O O", "tags": "1010001011010010111101101000001110001111111110101111000010000010000101112211222121112211111212222121121221212212111112122111222222211112111222211111111111111111111111", "positions_angstrom": [[8.89, 8.789, 10.322], [10.096, 2.97, 6.328], [1.735, 9.844, 11.52], [10.276, 7.886, 8.451], [8.275, 9.634, 7.808], [0.673, 5.413, 7.57], [8.092, 4.462, 10.76], [6.567, 9.819, 5.663], [1.015, 6.309, 10.008], [1.422, 0.494, 12.609], [7.968, 6.648, 6.677], [4.18, 2.373, 19.086], [10.433, 0.871, 7.872], [6.603, 4.826, 8.669], [6.651, 7.41, 12.146], [10.237, 1.318, 6.318], [1.953, 7.034, 14.353], [7.982, 2.002, 13.149], [0.261, 0.401, 13.749], [1.369, 4.986, 10.829], [8.426, 7.992, 5.821], [3.717, 2.471, 11.42], [5.197, 3.057, 11.787], [3.906, 7.888, 8.227], [3.57, 7.274, 12.086], [9.047, 0.356, 5.693], [1.273, 0.52, 8.703], [5.052, 3.951, 6.847], [8.095, 9.594, 6.195], [8.754, 8.41, 8.76], [5.398, 4.488, 11.031], [4.22, 8.543, 11.293], [3.122, 2.727, 9.93], [2.573, 0.771, 6.164], [4.541, 2.48, 7.298], [5.128, 10.182, 6.328], [3.352, 9.871, 11.517], [7.693, 1.538, 11.648], [8.638, 9.355, 11.828], [8.105, 8.033, 12.634], [6.687, 5.097, 10.264], [5.684, 8.679, 11.902], [2.111, 7.126, 12.763], [2.555, 4.256, 10.03], [6.789, 7.274, 16.304], [2.347, 10.496, 7.599], [5.451, 3.19, 13.362], [4.578, 6.407, 8.078], [9.309, 3.512, 10.303], [0.131, 3.982, 11.145], [6.738, 6.65, 10.725], [8.938, 1.993, 10.682], [7.896, 7.128, 8.246], [5.435, 1.147, 7.01], [3.135, 2.264, 6.502], [9.962, 4.317, 7.29], [6.3, 2.105, 11.087], [4.354, 2.448, 8.905], [2.32, 7.533, 7.988], [6.473, 6.124, 6.32], [8.878, 5.3, 6.567], [1.109, 0.936, 5.483], [4.216, 8.35, 9.712], [0.96, 6.769, 8.463], [9.624, 3.639, 8.737], [4.681, 8.892, 7.213], [5.628, 5.337, 7.47], [1.854, 1.861, 9.438], [3.78, 10.468, 5.404], [7.515, 10.455, 11.556], [1.631, 5.58, 12.344], [1.122, 10.028, 10.007], [5.706, 5.664, 22.585], [6.961, 2.162, 24.167], [8.355, 3.989, 18.569], [0.544, 2.232, 20.428], [8.429, 5.666, 22.772], [5.707, 2.163, 22.585], [5.669, 0.413, 24.542], [5.293, 2.292, 17.254], [5.667, 7.419, 24.541], [9.427, 2.122, 19.007], [6.504, 3.847, 17.776], [1.353, 3.771, 16.62], [0.414, 3.915, 24.533], [9.546, 7.414, 23.06], [9.775, 0.386, 20.905], [9.764, 7.437, 20.873], [6.971, 6.055, 18.691], [5.741, 2.238, 20.491], [0.675, 9.16, 20.387], [6.963, 9.161, 24.167], [1.694, 1.945, 18.578], [3.182, 2.165, 22.781], [5.71, 9.16, 22.583], [9.544, 3.914, 23.059], [0.415, 0.414, 24.534], [7.059, 7.423, 20.805], [8.431, 9.164, 22.773], [4.366, 5.526, 19.004], [6.429, 1.606, 15.762], [4.293, 7.417, 23.071], [4.474, 9.171, 19.016], [8.111, 7.413, 24.59], [2.856, 3.915, 24.593], [4.523, 7.381, 20.859], [5.668, 3.917, 24.542], [4.678, 3.923, 21.055], [8.108, 3.914, 24.585], [1.706, 9.163, 24.167], [7.101, 3.822, 20.309], [0.414, 7.414, 24.534], [1.807, 5.945, 18.46], [1.748, 0.411, 20.591], [5.833, 5.528, 20.486], [7.05, 0.337, 20.92], [3.211, 0.453, 19.14], [0.457, 5.658, 22.577], [0.539, 10.038, 15.127], [1.707, 5.662, 24.165], [6.963, 5.664, 24.166], [1.767, 7.398, 20.575], [4.086, 7.313, 17.124], [0.07, 1.922, 14.311], [9.544, 0.415, 23.061], [3.179, 9.167, 22.781], [2.855, 0.415, 24.596], [3.18, 5.666, 22.779], [0.454, 2.162, 22.579], [8.11, 0.413, 24.588], [4.295, 0.415, 23.072], [9.671, 9.172, 18.885], [8.391, 7.447, 19.348], [3.271, 7.352, 19.14], [5.837, 9.127, 20.543], [4.296, 3.917, 23.07], [1.748, 3.947, 20.15], [2.6, 3.987, 18.208], [9.745, 6.609, 15.428], [0.456, 9.16, 22.579], [8.427, 2.164, 22.773], [1.708, 2.164, 24.165], [2.854, 7.415, 24.594], [0.568, 5.635, 20.354], [8.99, 3.459, 16.72], [5.542, 9.262, 16.818], [0.996, 7.939, 16.285], [7.747, 6.291, 14.784], [7.134, 9.126, 18.813], [6.65, 1.428, 18.664], [0.109, 1.713, 16.757], [8.546, 4.564, 14.022], [4.128, 3.958, 16.831], [7.068, 3.092, 14.527], [3.998, 0.609, 17.177], [0.315, 4.484, 14.492], [9.865, 3.93, 20.913], [1.956, 9.136, 18.616], [5.547, 5.655, 17.131], [4.502, 0.429, 20.85], [8.301, 0.342, 19.442], [1.262, 8.368, 12.099], [9.652, 10.072, 12.854], [6.442, 4.876, 15.465], [9.534, 5.712, 18.905], [6.286, 6.546, 13.417]]}, "structure_after_r2SCAN": {"cell_angstrom": [10.5, 10.5, 30.0], "elements": "O O Si O O O O O O O Si O O O Si Si O O Si Si O O Si Si O O Si O Si Si O Si Si Si Si Si O Si Si O Si O Si O O O O O Si O O O O O O Si O O O O O O O Si O O Si O O O O O O Hf Hf Hf O O O Hf O O O O O Hf O O O Hf Hf Hf O O O Hf O O O O O Hf O O O O O O O Hf O O O O Hf O Hf O O Hf Hf O O O Hf O O O O O Hf O Hf Hf Hf Hf O Hf O O O Hf O Hf O Ac Ac Zr O O Ac O O Zr O Ac O O Zr O Zr O O O O O", "tags": "1010001011010010111101101000001110001111111110101111000010000010000101112211222121112211111212222121121221212212111112122111222222211112111222211111111111111111111111", "positions_angstrom": [[8.875, 8.764, 10.297], [10.096, 2.97, 6.328], [1.662, 9.816, 11.511], [10.276, 7.886, 8.451], [8.275, 9.634, 7.808], [0.673, 5.413, 7.57], [8.09, 4.543, 10.74], [6.567, 9.819, 5.663], [0.988, 6.302, 10.001], [1.395, 0.426, 12.653], [7.968, 6.648, 6.677], [3.473, 2.087, 18.945], [10.433, 0.871, 7.872], [6.603, 4.826, 8.669], [6.602, 7.428, 12.157], [10.237, 1.318, 6.318], [1.76, 7.056, 14.316], [7.702, 1.742, 13.282], [0.108, 0.413, 13.65], [1.349, 4.973, 10.806], [8.426, 7.992, 5.821], [3.668, 2.497, 11.402], [5.131, 3.104, 11.82], [3.906, 7.888, 8.227], [3.492, 7.286, 12.119], [9.047, 0.356, 5.693], [1.273, 0.52, 8.703], [5.052, 3.951, 6.847], [8.095, 9.594, 6.195], [8.754, 8.41, 8.76], [5.36, 4.531, 11.043], [4.155, 8.531, 11.302], [3.108, 2.735, 9.91], [2.573, 0.771, 6.164], [4.541, 2.48, 7.298], [5.128, 10.182, 6.328], [3.279, 9.857, 11.486], [7.577, 1.52, 11.701], [8.514, 9.393, 11.73], [8.017, 8.115, 12.592], [6.652, 5.13, 10.271], [5.591, 8.678, 11.972], [2.01, 7.112, 12.744], [2.525, 4.261, 9.977], [6.277, 7.027, 16.376], [2.347, 10.496, 7.599], [5.287, 3.172, 13.391], [4.578, 6.407, 8.078], [9.264, 3.527, 10.31], [0.107, 3.978, 11.134], [6.676, 6.691, 10.715], [8.868, 2.06, 10.827], [7.896, 7.128, 8.246], [5.435, 1.147, 7.01], [3.135, 2.264, 6.502], [9.962, 4.317, 7.29], [6.254, 2.19, 11.102], [4.354, 2.448, 8.905], [2.32, 7.533, 7.988], [6.473, 6.124, 6.32], [8.878, 5.3, 6.567], [1.109, 0.936, 5.483], [4.209, 8.328, 9.721], [0.96, 6.769, 8.463], [9.624, 3.639, 8.737], [4.681, 8.892, 7.213], [5.628, 5.337, 7.47], [1.849, 1.864, 9.416], [3.78, 10.468, 5.404], [7.391, 10.463, 11.359], [1.609, 5.554, 12.314], [1.074, 10.04, 9.996], [4.997, 5.362, 22.444], [6.252, 1.86, 24.026], [7.6, 3.677, 18.498], [-0.16, 1.941, 20.282], [7.72, 5.364, 22.631], [4.997, 1.861, 22.444], [4.96, 0.112, 24.401], [4.567, 2.006, 17.097], [4.958, 7.117, 24.4], [8.732, 1.84, 18.874], [5.726, 3.537, 17.738], [0.674, 3.59, 16.555], [-0.295, 3.613, 24.392], [8.836, 7.113, 22.919], [9.07, 0.094, 20.769], [9.056, 7.134, 20.717], [6.311, 5.676, 18.619], [5.029, 1.923, 20.344], [-0.031, 8.869, 20.25], [6.254, 8.859, 24.026], [0.998, 1.666, 18.461], [2.472, 1.864, 22.64], [5.0, 8.858, 22.442], [8.834, 3.613, 22.918], [-0.294, 0.112, 24.393], [6.366, 7.132, 20.65], [7.722, 8.862, 22.632], [3.682, 5.237, 18.885], [5.78, 1.319, 15.688], [3.584, 7.116, 22.93], [3.795, 8.889, 18.889], [7.401, 7.111, 24.449], [2.146, 3.613, 24.452], [3.835, 7.081, 20.737], [4.958, 3.615, 24.401], [3.974, 3.62, 20.912], [7.399, 3.613, 24.444], [0.996, 8.862, 24.026], [6.412, 3.49, 20.22], [-0.296, 7.113, 24.393], [1.142, 5.681, 18.371], [1.047, 0.118, 20.459], [5.139, 5.215, 20.362], [6.358, 0.042, 20.797], [2.517, 0.162, 19.013], [-0.252, 5.357, 22.436], [0.176, 10.022, 15.028], [0.998, 5.36, 24.024], [6.253, 5.363, 24.026], [1.074, 7.119, 20.463], [3.441, 7.035, 17.014], [-0.119, 1.934, 14.154], [8.835, 0.114, 22.92], [2.469, 8.865, 22.64], [2.145, 0.113, 24.455], [2.47, 5.364, 22.638], [-0.256, 1.861, 22.438], [7.401, 0.111, 24.447], [3.586, 0.114, 22.931], [8.989, 8.882, 18.741], [7.697, 7.145, 19.182], [2.606, 7.071, 19.043], [5.159, 8.837, 20.398], [3.586, 3.615, 22.929], [1.038, 3.665, 20.028], [1.942, 3.742, 18.115], [9.349, 6.475, 15.383], [-0.254, 8.858, 22.438], [7.718, 1.862, 22.632], [0.998, 1.862, 24.024], [2.144, 7.113, 24.453], [-0.133, 5.353, 20.203], [8.082, 3.053, 16.581], [4.911, 9.01, 16.646], [0.581, 7.873, 16.204], [7.38, 6.036, 14.93], [6.456, 8.846, 18.698], [5.93, 1.115, 18.539], [-0.518, 1.526, 16.597], [8.216, 4.356, 14.108], [3.445, 3.705, 16.677], [6.806, 2.845, 14.708], [3.298, 0.316, 17.05], [0.052, 4.434, 14.307], [9.161, 3.633, 20.779], [1.283, 8.849, 18.519], [4.899, 5.369, 17.027], [3.798, 0.14, 20.718], [7.603, 0.055, 19.306], [1.17, 8.335, 12.034], [9.569, 10.174, 12.631], [5.979, 4.647, 15.47], [8.832, 5.379, 18.766], [6.228, 6.516, 13.39]]}, "run_times": ["melt and quench of 2 cells with the learned potential PET-MAD, 64 runs (166 atoms): 3,029 to 5,940 s each on 4 vCPUs (AMD EPYC, Intel Xeon).", "r²SCAN relaxation, 128 runs (166 atoms): 300 to 3,095 s each on 16 vCPUs (AMD EPYC, Intel Xeon).", "HSE06 single point, 4 runs (166 atoms): 790 to 1,558 s each on 16 vCPUs (AMD EPYC, Intel Xeon)."]}